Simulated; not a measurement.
{"material": "amorphous TiO₂", "defect": "Cl in place of O", "method": "These results are calculated by density functional theory, in the hybrid HSE06 unless a key names another functional. The film is modelled by 6 periodic cells, with no surface, which were chosen from 8 for a low energy and a wide gap. First the learned potential PET-MAD-S 1.6 quenched them from the melt at about 50 K/ps, with springs to keep hot anions from pairing. r²SCAN then aged each by keeping whichever of over 100 local disturbances lowered it, and r²SCAN+rVV10 relaxed it to zero stress. Plain r²SCAN then relaxed its atoms once more. Each site is a random O atom of a cell. The film only relaxes about the defect, and isn't melted or annealed with it, so an impurity that was there during growth may be bonded otherwise. Our plane-wave PAW DFT code relaxed each charge at fixed volume and spin, first in r²SCAN (500 eV) from distorted starts and from the neighbouring charges' structures, and then in HSE06 (450 eV) from the best of those, at Γ. Spin–orbit coupling and zero-point motion are left out. Charged cells have Kumagai and Oba's correction, and vertical levels that of Gake et al., both in our own code, with the film's dielectric constants from perturbation theory in r²SCAN, at Γ in one to three of its cells.", "known_error": "In our tests, mostly on vacancies, H and main-group guests in oxides and nitrides, a site's thermodynamic level in HSE06 moved by 0.05 eV in VASP at the same structures (root mean square), by 0.2 in a cell four times as large, and by 0.2 with 60% more starts, which moved a mean of six sites by 0.1. Most hardly moved, and a few by 1 eV or more. Those starts moved HSE06's vertical levels by 0.4 eV, and formation energies in both HSE06 and r²SCAN by 0.2, apart from two sites in Si₃N₄. Where we compared them, HSE06's gaps of such cells lay from about 1.5 eV under measured ones (SiO₂ and AlN) to about 1 over (Nb₂O₅), so whether a level near an edge is in a real film's gap isn't settled.", "check_against_measurements": "In HSE06, eleven vertical levels in amorphous oxides were 0.9 eV from measured absorption, photoemission and detrapping energies (root mean square), which misses our bar of 0.6, though an absorption also has the attraction that these leave out. The error in a change was 1.2 eV, against 2.1 for predicting none. HSE06's thermodynamic levels in two silicate glasses failed against redox potentials in melts: under 80% of pairs were in order, and changes were worse than predicting none. A melt compensates each charge and these cells don't, and the errors follow the defect's charge, by about 1 eV for each unit.", "definitions": "A level is the Fermi level at which two relaxed charges are equal in energy, whatever barrier lies between them. A vertical level keeps the atoms of its first charge, and has no attraction between electron and hole. Each method's edges are its own highest filled and lowest empty levels of the same cell with nothing added. They can be tail states, and they and the film's own traps can lie on the miscoordinated atoms that a fast quench leaves. U is the level at which a charge gains an electron less that at which it loses one. It is given only at sites where every carrier is on or beside the defect, so its mean needn't be the difference of the mean levels. A carrier counts as spread if under about half of it lies in a sphere of 15 atoms' volume. So small a cell can't hold a shallow, hydrogen-like state. A state with no unpaired electron is spin-restricted. Each method has its own state of each charge, which is the lowest that it found, except that one with a spread carrier has to be 0.7 eV lower to count, and one with a carrier trapped elsewhere 0.5 eV. Charges that weren't tried can be lower, as the film itself can trap further carriers. A bond is any contact within 0.45 Å of the covalent radii's sum that no third atom bridges at over 80°. Formation energies have the Fermi level at the method's own valence edge, and exchange atoms with Cl₂ molecules and O₂ molecules. They leave out what the glass itself gained, where undoing the defect shows a gain. An atom's spin or share is that in its Voronoi cell.", "charges_tried": ["+1", "0", "−1"], "site": "5 of 6", "place_angstrom": [5.44, 4.07, 9.72], "bonds_of_the_O_that_was_there_in_r2scan": "Ti at 1.92, Ti at 1.98, Ti at 2.01 Å", "the_host_cells_atoms_by_number_of_bonds_in_r2scan": {"O": {"2": 16, "3": 49, "4": 7}, "Ti": {"5": 12, "6": 21, "7": 3}}, "structure_before_relaxing_made_from_the_r2scan_host": {"lattice_angstrom": [[10.598, 0.088, -0.123], [0.089, 10.547, -0.091], [-0.128, -0.089, 11.126]], "positions_angstrom": {"O1": [3.13, 9.48, 5.54], "O2": [3.75, 8.34, 9.42], "O3": [0.63, 1.91, 8.08], "O4": [7.34, 2.26, 3.4], "O5": [7.53, 2.37, 9.15], "O6": [6.27, 10.16, 5.37], "O7": [8.81, 9.53, 0.02], "O8": [8.12, 7.13, 4.63], "O9": [8.92, 0.26, 5.01], "O10": [9.63, 1.46, 10.42], "O11": [1.95, 5.38, 2.14], "O12": [6.67, 7.08, 6.96], "O13": [5.39, 8.2, 3.67], "O14": [3.64, 4.04, 0.66], "O15": [0.79, 0.66, 3.8], "O16": [9.02, 5.43, 6.49], "O17": [6.1, 1.52, 6.97], "O18": [10.34, 7.64, 5.94], "O19": [7.91, 5.31, 10.35], "O20": [2.17, 3.1, 3.22], "O21": [5.11, 6.12, 11.08], "O22": [2.23, 6.89, 5.01], "O23": [5.13, 3.42, 3.04], "O24": [3.52, 4.98, 4.67], "O25": [7.21, 5.79, 2.03], "O26": [8.35, 9.03, 6.47], "O27": [0.64, 10.0, 6.58], "O28": [6.01, 10.56, 2.42], "O29": [3.5, 0.93, 7.66], "O30": [9.66, 4.08, 8.82], "O31": [0.9, 4.98, 6.38], "O32": [2.56, 6.31, 10.87], "O33": [4.18, 6.16, 2.51], "O34": [1.37, 2.35, 0.89], "O35": [4.38, 1.67, 1.07], "O36": [5.25, 1.43, 9.38], "O37": [9.12, 7.21, 8.45], "O38": [0.69, 5.95, 9.11], "O39": [3.6, 5.98, 8.48], "O40": [7.16, 1.04, 0.64], "O41": [3.0, 0.09, 2.86], "O42": [9.89, 7.13, 0.0], "O43": [0.43, 8.78, 4.14], "O44": [6.05, 5.76, 4.3], "O45": [0.76, 10.27, 1.14], "O46": [2.78, 3.23, 9.5], "O47": [1.81, 7.35, 7.38], "O48": [5.58, 9.85, 10.35], "O49": [8.08, 4.43, 4.51], "O50": [7.53, 10.13, 8.44], "O51": [6.28, 7.63, 9.26], "O52": [3.29, 3.84, 7.0], "O53": [4.33, 6.8, 6.23], "O54": [10.52, 4.6, 0.42], "O55": [8.95, 1.49, 7.19], "O56": [2.75, 0.55, 10.2], "O57": [6.61, 8.27, 1.22], "O58": [4.0, 8.55, 0.94], "O59": [9.91, 2.73, 2.27], "O60": [2.97, 8.24, 3.13], "O61": [1.12, 8.0, 1.58], "O62": [0.93, 8.61, 9.83], "O63": [8.27, 8.79, 3.0], "O64": [1.73, 1.91, 5.9], "O65": [6.5, 4.29, 7.0], "O66": [9.08, 0.44, 2.24], "O67": [4.9, 9.3, 7.54], "O68": [9.97, 2.68, 5.0], "O69": [6.81, 3.5, 1.24], "O70": [4.1, 1.34, 4.84], "O71": [-0.13, 4.94, 3.57], "Ti72": [7.53, 0.26, 6.55], "Ti73": [-0.62, 4.42, 5.19], "Ti74": [2.81, 5.58, 6.51], "Ti75": [0.62, 4.04, 2.14], "Ti76": [2.39, 1.54, 4.17], "Ti77": [2.83, 2.16, 11.14], "Ti78": [10.36, 1.41, 0.96], "Ti79": [6.63, 4.93, 0.08], "Ti80": [4.56, 0.14, 6.1], "Ti81": [7.0, 7.32, 3.13], "Ti82": [5.91, 1.85, 1.92], "Ti83": [4.88, 7.5, 7.9], "Ti84": [9.0, 1.65, 3.63], "Ti85": [9.2, 8.66, 4.8], "Ti86": [9.77, 5.48, 10.18], "Ti87": [9.52, 2.36, 8.8], "Ti88": [4.16, 10.36, 9.14], "Ti89": [2.43, 2.4, 7.66], "Ti90": [1.58, 8.54, 5.8], "Ti91": [3.72, 4.79, 10.17], "Ti92": [6.8, 0.66, 9.95], "Ti93": [6.84, 4.29, 3.14], "Ti94": [7.78, 9.87, 1.47], "Ti95": [1.46, 9.57, 2.8], "Ti96": [2.67, 6.98, 1.54], "Ti97": [10.57, 8.75, 0.02], "Ti98": [10.46, 6.39, 7.28], "Ti99": [7.19, 5.58, 5.88], "Ti100": [4.5, 9.42, 2.48], "Ti101": [0.01, 1.09, 6.36], "Ti102": [2.07, 7.3, 9.3], "Ti103": [7.72, 8.19, 8.07], "Ti104": [3.97, 6.92, 4.31], "Ti105": [6.11, 2.94, 8.19], "Ti106": [3.55, 4.41, 2.94], "Ti107": [5.35, 7.99, 10.91], "Cl108": [5.44, 4.07, 9.72]}}, "gap_in_hse06_ev": 4.22, "gap_in_r2scan_ev": 2.98, "levels": [{"charges": "+1/0", "above_valence_edge_in_hse06_ev": 3.56, "below_conduction_edge_in_hse06_ev": 0.66, "above_valence_edge_in_r2scan_ev": 2.84, "notes_on_hse06": ["Here the spin changes on the atoms beside the Cl, and hardly on the Cl itself."]}, {"charges": "0/−1", "above_valence_edge_in_hse06_ev": 3.69, "below_conduction_edge_in_hse06_ev": 0.53, "above_valence_edge_in_r2scan_ev": 2.94, "notes_on_hse06": ["Here a carrier lies mainly on the film's atoms beyond the defect's first neighbours at charge −1, in a trap that the film has anyway or that the defect made."]}], "vertical_levels": [{"from_charge": "0", "to_charge": "+1", "above_valence_edge_in_hse06_ev": 2.48, "below_conduction_edge_in_hse06_ev": 1.73}], "states_in_hse06": [{"charge": "+1", "unpaired_electrons": 0, "lowest_of_the_charges_tried_at_fermi_levels": "below 3.56 eV", "formation_energy_in_hse06_ev": -0.27, "formation_energy_in_r2scan_ev": 0.49, "correction_included_in_hse06_ev": 0.14, "bonds_of_the_added_Cl": "Ti at 2.33, Ti at 2.35, Ti at 2.50 Å", "unpaired_electrons_tried_in_either_method": [0], "starts": {"HSE06": 1, "r²SCAN": 6}, "largest_force_ev_per_angstrom": 0.017, "relaxed_positions_of_atoms_that_moved_over_0.15_angstrom": {"O5": [7.6, 2.22, 9.04], "O6": [6.28, 9.95, 5.4], "O17": [6.15, 1.38, 6.74], "O19": [7.98, 5.37, 10.52], "O36": [5.34, 1.36, 9.2], "O65": [6.62, 4.14, 6.81], "Ti72": [7.61, 0.11, 6.45], "Ti79": [6.77, 5.22, 0.42], "Ti80": [4.57, -0.01, 6.06], "Ti91": [3.47, 4.89, 10.3], "Ti105": [6.31, 2.7, 7.87], "Cl108": [5.56, 4.22, 9.48]}}, {"charge": "0", "unpaired_electrons": 1, "carriers": "on or beside the defect", "lowest_of_the_charges_tried_at_fermi_levels": "above 3.56 eV and below 3.69 eV", "formation_energy_in_hse06_ev": 3.29, "formation_energy_in_r2scan_ev": 3.33, "bonds_of_the_added_Cl": "Ti at 2.34, Ti at 2.34, Ti at 2.44 Å", "atoms_with_most_spin": [{"atom": "Ti105", "spin": 0.86, "from_the_added_atom_angstrom": 2.3, "bonds": "O at 1.83, O at 1.87, O at 1.99, O at 2.19, Cl at 2.34 Å"}], "other_minima": [{"uncorrected_energy_over_this_in_hse06_ev": 0.29, "unpaired_electrons": 1}], "unpaired_electrons_tried_in_either_method": [1], "starts": {"HSE06": 3, "r²SCAN": 10}, "largest_force_ev_per_angstrom": 0.018, "relaxed_positions_of_atoms_that_moved_over_0.15_angstrom": {"O5": [7.59, 2.18, 9.09], "O6": [6.29, 9.88, 5.37], "O17": [6.12, 1.26, 6.73], "O19": [7.99, 5.4, 10.52], "O25": [7.3, 5.87, 2.14], "O36": [5.32, 1.32, 9.21], "O65": [6.52, 4.26, 6.75], "O70": [4.1, 1.19, 4.82], "Ti72": [7.6, 0.12, 6.47], "Ti79": [6.77, 5.24, 0.41], "Ti80": [4.64, -0.02, 6.06], "Ti91": [3.5, 4.89, 10.31], "Ti105": [6.2, 2.75, 7.8], "Cl108": [5.59, 4.11, 9.6]}}, {"charge": "−1", "unpaired_electrons": 2, "carriers": "some trapped elsewhere in the film", "lowest_of_the_charges_tried_at_fermi_levels": "above 3.69 eV", "formation_energy_in_hse06_ev": 6.98, "formation_energy_in_r2scan_ev": 6.27, "correction_included_in_hse06_ev": -0.09, "bonds_of_the_added_Cl": "Ti at 2.33, Ti at 2.35, Ti at 2.50 Å", "atoms_with_most_spin": [{"atom": "Ti74", "spin": 0.81, "from_the_added_atom_angstrom": 4.3, "bonds": "O at 1.97, O at 2.04, O at 2.05, O at 2.10, O at 2.14, O at 2.22, O at 2.28 Å"}, {"atom": "Ti93", "spin": 0.76, "from_the_added_atom_angstrom": 4.9, "bonds": "O at 1.91, O at 2.02, O at 2.02, O at 2.08, O at 2.09, O at 2.14 Å"}], "other_minima": [{"uncorrected_energy_over_this_in_hse06_ev": 0.49, "unpaired_electrons": 0}], "unpaired_electrons_tried_in_either_method": [0, 2], "starts": {"HSE06": 4, "r²SCAN": 14}, "largest_force_ev_per_angstrom": 0.018, "relaxed_positions_of_atoms_that_moved_over_0.15_angstrom": {"O5": [7.58, 2.25, 9.02], "O6": [6.29, 9.95, 5.41], "O17": [6.16, 1.38, 6.73], "O19": [7.99, 5.37, 10.51], "O23": [5.03, 3.28, 3.01], "O32": [2.43, 6.38, 10.93], "O35": [4.42, 1.72, 0.9], "O36": [5.32, 1.39, 9.19], "O56": [2.74, 0.65, 10.07], "O65": [6.56, 4.16, 6.82], "O69": [6.72, 3.61, 1.19], "Ti72": [7.61, 0.1, 6.45], "Ti79": [6.76, 5.24, 0.41], "Ti80": [4.56, -0.01, 6.06], "Ti91": [3.45, 4.93, 10.29], "Ti105": [6.26, 2.72, 7.86], "Cl108": [5.55, 4.24, 9.48]}}]}